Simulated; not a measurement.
{"step": "Rh(C2H4)2(Cp)* → Rh(C2H4)2* + (Cp)*", "covered_by": "O*, 14 in the cell, or 7.9 a nm²", "abbreviations": {"Cp": "cyclopentadienyl, C5H5"}, "face": "Rh(211)", "about": "Part of a network of reactions for the thermal atomic layer deposition of Rh on itself. The slab was cut from the crystal at rev-vdW-DF2's lattice (a = 3.811 Å), and is 8.4 Å thick, with its lowest 50% of atoms held. It has (111) terraces three atoms wide, between (100) steps. In rev-vdW-DF2's tests of this slab with Cl, CO and an adatom, a finer k-mesh than the energies' moved an energy of adsorption by up to 0.02 eV (1.3%), a wider cell (where the site was the same) by 0.006 eV (0.4%), and more held layers by 0.03 eV (1.7%), where the percentages are of those energies' mean size. The clean slab has no moment in rev-vdW-DF2, but r²SCAN+rVV10 has a magnetic state that is 2 meV an atom lower, which isn't used.", "method": "Plane-wave PAW DFT in our DFT code. rev-vdW-DF2 made the structures and vibrations, from starts that learned potentials proposed, and r²SCAN+rVV10, optB88-vdW and RPBE are single points on those structures. optB88-vdW is close kin to rev-vdW-DF2, so their agreement shows little. RPBE has no dispersion, so it binds large fragments too weakly, to the slab and to each other. A star marks what is adsorbed. Energies are electronic, with no zero-point energy unless they say so. PET-MAD ran with D3 dispersion. The slab is Rh120, with its lowest 60 atoms held, in a cell of 1.78 nm² by 25 Å, with a dipole correction. Its k-mesh is 2×2 shifted for structures and 2×2 shifted for energies, which are extrapolated from a Gaussian smearing of 0.2 eV. Each energy had a search for lower electronic states. rev-vdW-DF2's also tested for a magnet, and the other methods have spin only where it found one. In a bond or a structure the slab's atoms are marked (s) and the layer's (l), and z is from the slab's highest atom under the layer alone. Atoms count as bonded within 1.22 times the sum of their covalent radii plus 0.1 Å, and hollows of different stacking aren't told apart. Wavenumbers are with the slab held still, so by the reduced mass the stretch of a bond to one of its atoms is too low, by up to about half where that atom is much the lighter. The layer is held still too, so the stretch of a heavy atom's bond to one of its light atoms can be several times too low. The layer's copies are spectators, and whatever the equation names is added to them. Every structure has that same count, which stay whole on the slab but are arranged anew, and its energy is taken against the layer alone, as its own search arranged it, which needn't be the lowest way. What is added can squeeze the spectators into the rest of a small cell, which can cost more than on a wide face at this coverage. Only a metal atom that is added, bare or in a complex, may bond to spectators, and not if one of its ligands is their like. Any other bond to one counts as another species, and so as another step. Whether such a layer would form, or last at a process's temperature, isn't tested here. Each reactant and product is at its lowest found, in a cell of its own with the whole layer. But Rh(C2H4)2(Cp)* was sought by landing the free molecule, so a lower form may lie behind a barrier. A path may pass through such a form, and the values still count from the given one.", "the_layer_alone_in_rev-vdW-DF2": {"copies_by_their_bonds": {"O to 3 Rh": 13, "O to 2 Rh": 1}}, "search": "The learned potential PET-MAD began 32 scans, tried tops in 64 further arrangements of the spectators, and refined the lowest. DFT tried 4 of its lowest paths, and a lower one may exist. Moves between sites, of the spectators too, are taken to be faster than the step.", "known_errors": ["Against 15 barriers of small molecules on Ru, Rh, Ir and NiAl, derived from measurements (three are those of functionals that match molecular beams, one of them RPBE), the mean absolute error was 0.41 eV (46% of the mean size) in rev-vdW-DF2, 0.50 (55%) in r²SCAN+rVV10, 0.35 (39%) in optB88-vdW and 0.16 (18%) in RPBE. On average rev-vdW-DF2 put the 7 from the gas 0.56 eV (77%) too low, the 5 splittings on the surface 0.29 eV (31%) too low and the 3 recombinations 0.28 eV (22%) too high. In rev-vdW-DF2, 29 differences between them of over 0.2 eV (0.87 on average) were 58% off, and 86% had the right sign. So rev-vdW-DF2 missed our pass mark (0.2 eV and 25%, with differences under 50% off and 85% right in sign). RPBE met it. Trends between faces are barely tested. No measured case had a halogen, a precursor or a large ligand, or was on Mo or a silicide.", "In all 26 whole reactions that were checked against tabulated enthalpies (of metal halides, carbonyls and RuO₄), all four methods put the way from the gaseous precursor to the film too far uphill, by a mean 1.6 to 1.9 eV a molecule (47% to 57% of the mean size). Their spread doesn't show this error, and how it's shared among the steps is unknown.", "That check is of clean faces. Among spectators only two values were checked, water's binding among O on Ru and CO's barrier to burning among O on Rh (with 0.44 of a layer, against the measured 0.5), and the mean absolute error was 0.18 eV (20% of the mean size) in rev-vdW-DF2, 0.33 (37%) in r²SCAN+rVV10, 0.18 (21%) in optB88-vdW and 0.27 (30%) in RPBE. These are too few for a pass.", "A lower arrangement may exist. A fragment that is no step's reactant has seldom had such a start.", "Of 161 random states and tops on covered faces, a search twice as long from another seed found one lower by over 0.1 eV for 29 (18%), by 1.12 eV at most, and only a higher one for 25. It found one for 1 of the 2 that had none.", "In 14 random cases with no spin in the narrower cells, VASP's r²SCAN+rVV10 gave the saddles' heights over their two ends within 0.008 eV of this program's on average (1.0% of their mean size), and 0.04 eV at worst."], "outcome": "On the lowest proposed path DFT couldn't converge this step's saddle, so the barrier is only an estimate, which may be too high or too low. The top is no stationary point: DFT relaxed it with its reacting coordinates held where PET-MAD's path was highest, and with springs on any other bond within the adsorbate that was about to part. Its distances from the slab were held too, as a first relaxation slid away from that point or was otherwise unsound. ", "entrance": "PET-MAD pressed the molecule through the layer onto the slab and lifted it off in several ways, and DFT relaxed only the highest point of the lowest one or two, with the height of its centre held and springs that keep its bonds from stretching far, which can raise it. A point whose layer then moved by over 0.8 Å is passed over, so the easiest way in may be lower. It lay 3.6 Å from the slab, and at -0.51 eV against the free molecule in rev-vdW-DF2. So no clear barrier over the gas was seen, but the potential may hide one further in. The layer moved by up to 0.3 Å in that relaxation, so a point further in may lie higher.", "in_rev-vdW-DF2": {"apart": {"Rh(C2H4)2(Cp)*": "Rh to 5 Rh; C to 1 Rh (×5)"}, "at_the_top": {"bonds_to_the_slab_Å": {"Rh1–Rh(s)": [2.65, 2.67, 2.68, 2.74, 2.81], "C8–Rh(s)": [2.08], "C16–Rh(s)": [2.15], "C18–Rh(s)": [2.13], "C20–Rh(s)": [2.19], "C22–Rh(s)": [2.17]}, "own_bonds_Å": {"Rh1–C2": 2.23, "Rh1–C5": 2.19, "C2–C5": 1.4, "Rh1–C11": 2.36, "C8–C11": 1.44, "Rh1–C14": 2.4, "Rh1–H15": 1.97, "C14–C16": 1.46, "C16–C18": 1.48, "C18–C20": 1.46, "C14–C22": 1.47, "C20–C22": 1.44}, "bader_charge_e": 0.09, "bader_charges_e": {"Rh1": 0.22, "C2": -0.11, "C5": -0.11, "C8": -0.11, "C11": -0.12, "C14": -0.14, "C16": -0.09, "C18": -0.08, "C20": -0.08, "C22": -0.07}, "work_function_eV": {"the_layer_alone": 5.82, "with_it": 4.92}, "wavenumbers_cm-1": "131i 21i 85 111 120 128 140 153 158 181 191 222 245 280 322 343 373 407 470 486 594 625 662 672 757 759 785 810 835 840 865 891 902 904 914 943 951 957 963 979 989 1024 1035 1109 1178 1202 1205 1223 1251 1264 1331 1340 1393 1410 1437 1483 2842 2958 2989 3002 3016 3034 3052 3062 3072 3091 3099 3110 3111", "to_the_nearest_spectators_Å": ["H3–O(l) 2.17", "H7–O(l) 2.22", "H17–O(l) 2.38"]}}, "notes": ["On the clean face's lowest proposed path DFT found no saddle, as it only falls towards the products, so there is no top to compare.", "Where a top lies below the reactants or the products, the barrier is only the rise to the higher of those.", "In RPBE the reactant lies above the free molecule at this structure, so barriers and rates from that state mean little there."], "doubts": ["Some of these results are doubtful; see the notes after them."], "notes_on_the_results": {"doubts": ["Rh(C2H4)2(Cp)* has a ring that lies on the surface, and holds its Rh by only one carbon, so it's well on the way to splitting.", "In rev-vdW-DF2 2 of 4 starts of Rh(C2H4)2(Cp)* didn't stay as they were. The lowest of those became Rh(C2H4)(Cp)* + C2H4*, 0.45 eV below the given state, which may be short-lived.", "Rh(C2H4)2(Cp)* on the clean face has a ring that lies on the slab, and holds its Rh by only one carbon, so it's well on the way to splitting.", "In rev-vdW-DF2 3 of 4 starts of Rh(C2H4)2(Cp)* on the clean face didn't stay as they were. The lowest of those became Rh(C2H4)* + (Cp)* + C2H4*, 1.59 eV below the given state, which may be short-lived."]}, "run_times": ["a search for a fragment's layers with the learned potential PET-MAD (160 atoms): 5,590 s on 16 vCPUs (Intel Xeon).", "anneals by molecular dynamics, and relaxations with a learned potential, and not DFT (134 atoms): 45 s on one shared H100.", "relaxations with a learned potential, and not DFT (134 atoms): 1 s on one shared H100.", "rev-vdW-DF2 relaxation of a slab in our DFT code, 5 runs (134 atoms): 206 to 1,100 s each on 16 vCPUs (AMD EPYC, Intel Xeon).", "rev-vdW-DF2 single point on a slab in our DFT code, with a search for lower electronic states, 4 runs (134 to 157 atoms): 62 to 1,194 s each on 16 vCPUs (AMD EPYC, Intel Xeon).", "a search for a fragment's poses with the learned potential PET-MAD (143 atoms): 2,230 s on 16 vCPUs (AMD EPYC).", "a search for a step's saddles with the learned potential PET-MAD, 2 runs (143 to 157 atoms): 1,843 to 2,146 s each on 16 vCPUs (AMD EPYC).", "a search for a fragment's poses among spectators with the learned potential PET-MAD (157 atoms): 2,822 s on 16 vCPUs (AMD EPYC).", "rev-vdW-DF2 search for a saddle and its ends in our DFT code, with the learned potential PET-MAD choosing the steps, 2 runs (157 atoms): 4,539 to 4,815 s each on 16 vCPUs (AMD EPYC, Intel Xeon).", "r²SCAN+rVV10 single point on a slab in our DFT code, with a search for lower electronic states, 2 runs (134 to 157 atoms): 296 to 736 s each on 16 vCPUs (AMD EPYC, Intel Xeon).", "optB88-vdW single point on a slab in our DFT code, with a search for lower electronic states, 2 runs (134 to 157 atoms): 95 to 109 s each on 16 vCPUs (AMD EPYC).", "RPBE single point on a slab in our DFT code, with a search for lower electronic states, 2 runs (134 to 157 atoms): 96 to 99 s each on 16 vCPUs (AMD EPYC).", "rev-vdW-DF2 relaxation of a held top in our DFT code, with the learned potential PET-MAD choosing the steps, 2 runs (157 atoms): 205 to 277 s each on 16 vCPUs (AMD EPYC).", "rev-vdW-DF2 force constants of an adsorbate by finite differences in our DFT code, 4 runs (157 atoms): 1,624 to 2,161 s each on 16 vCPUs (AMD EPYC)."]}